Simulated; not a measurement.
{"formula": "Na3Li2AgCl6", "space_group": "C2/m", "property": "refractive index and optical absorption", "method": {"name": "r²SCAN by independent particles, moved to HSE06's gap, without excitons, local fields, phonons or spin–orbit coupling", "program": "dft", "known_error": "In our tests on 54 crystals with direct gaps over 1.2 eV, it missed the refractive index measured below the gap by 3% on average, while Abbe numbers were about a quarter too high, and absorption near the edge was often only half the measured."}, "notes": ["The onsets rest on HSE06's gap, which is too narrow in such halides, and leave out excitons, which lower a real edge and so take back part of that error. In our tests on five, that gap lay from 1.5 eV under the measured edge of absorption to 0.3 above it.", "The remaining notes are on the crystal's structure and ground state.", "r²SCAN puts Cu's and Ag's filled d levels too high, so such a compound's gap is typically 1 to 2 eV too narrow, and can close."], "structure": {"cell": {"a": 6.689, "b": 11.58, "c": 6.67, "beta": 109.63}, "sites": [["Na", "2a", 0, 0, 0], ["Na", "4g", 0, 0.3374, 0], ["Li", "4h", 0, 0.169, 0.5], ["Ag", "2d", 0, 0.5, 0.5], ["Cl", "4i", 0.2326, 0, 0.7374], ["Cl", "8j", 0.2521, 0.3267, 0.7359]], "relaxed_in": "r²SCAN", "starting_structure": "a calculated one from the Alexandria database"}, "values": {"refractive_index_at_long_wavelengths": 1.68, "electronic_permittivity": 2.83, "refractive_index_at_589_nm": 1.7, "birefringence_at_long_wavelengths": 0.008, "birefringence_at_589_nm": 0.009, "abbe_number": 47, "onset_of_direct_absorption_at_1_per_μm_eV": 5.88, "onset_above_band_gap_eV": 0.9, "onset_of_direct_absorption_at_10_per_μm_eV": 6.89, "direct_absorption_at_589_nm_per_μm": 0, "efficiency_of_an_ideal_solar_cell_0.5_μm_thick_by_direct_absorption_percent": 0.0}, "ground_state": {"method": "r²SCAN", "program": "dft", "energy_above_hull_meV_per_atom": 17, "magnetic_order": "none"}, "notes_on_the_results": {"notes": ["Every transition is moved up by 0.93 eV, which makes the least direct gap 5.09 eV, as in HSE06. The band gap in HSE06 is 4.97 eV, and without phonons nothing is absorbed between the two.", "The transition across r²SCAN's least direct gap, at Γ, is forbidden or nearly so: its Kane energy 2|p|²/m is under 0.01 eV. The first transition at that point whose mean Kane energy is 1 eV or more lies 1.33 eV higher.", "Direct absorption that is under 1 per μm, but can still matter in a thick piece, begins at the least direct gap of 5.09 eV.", "Some polarisation reaches 1 per μm at 5.81 eV, and at 5.90 eV all of them do, a spread of 0.09 eV. The first polarisation lies at 32° from a and the last along b, 90° apart.", "Up to 12 eV, the mean ε₂, smoothed by 0.1 eV, has a peak of 2.6 at 8.3 eV."]}, "run_times": {"this_property": ["HSE06 single point with band energies (12 atoms, 3×3×3 k-mesh, bands at 5 k-points): 12 s on 16 vCPUs (Intel Xeon).", "r²SCAN single point with independent-particle optics (12 atoms, 80 k-points, 94 bands, k·p interpolation between the k-points): 69 s on 4 vCPUs (Intel Xeon).", "r²SCAN single point with independent-particle optics (12 atoms, 80 k-points, 1 k-point for the optics, 25 empty bands): 25 s on 4 vCPUs (Intel Xeon).", "Together these used 9.5 vCPU-minutes."]}}